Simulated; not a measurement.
{"formula": "InICl2", "space_group": "P-1", "property": "band gap", "method": {"name": "HSE06, without phonons or spin–orbit coupling, but for the values that name the coupling", "program": "dft", "known_error": "In our tests on 31 oxides and halides of Zn, Cd, Ga, In, Ge, Sn or Sb, HSE06's gap was nearly always narrower than the measured one, by 0.55 eV on average."}, "notes": ["The change that spin–orbit coupling makes to the gap is from HSE06 made self-consistent with it.", "Coordinates of k are in the reciprocal axes of the conventional cell."], "values": {"band_gap_eV": 3.56, "gap_type": "indirect", "valence_top_at": "Γ", "conduction_bottom_at": "zone-boundary point k = (0.5, 0, 0)", "least_direct_gap_eV": 3.59, "least_direct_gap_at": "Γ", "band_gap_with_spin_orbit_eV": 3.39, "gap_type_with_spin_orbit": "indirect, but nearly direct", "least_direct_gap_with_spin_orbit_eV": 3.41}, "structure": {"cell": {"a": 6.438, "b": 6.844, "c": 7.553, "alpha": 62.76, "beta": 65.23, "gamma": 62.14}, "sites": [["In", "2i", 0.1676, 0.1652, -0.0004], ["I", "2i", 0.2507, 0.5984, 0.7362], ["Cl", "2i", 0.0703, 0.7871, 0.2242], ["Cl", "2i", 0.4427, 0.0539, 0.2199]], "relaxed_in": "r²SCAN+rVV10", "starting_structure": "a calculated one from the Open Quantum Materials Database"}, "ground_state": {"method": "r²SCAN+rVV10", "program": "dft", "energy_above_hull_meV_per_atom": 9, "band_gap_eV": 2.95, "band_gap_with_spin_orbit_eV": 2.8, "magnetic_order": "none"}, "run_times": {"this_property": ["HSE06 single point with band energies, 2 runs (8 atoms): 7 s (3×3×3 k-mesh, bands at 2 k-points) and 26 s (48 k-points, bands at 7 k-points) on 16 vCPUs.", "HSE06+SOC single point with band energies (8 atoms, 3×3×3 k-mesh, bands at 2 k-points): 44 s on 16 vCPUs (AMD EPYC).", "Together these used 21 vCPU-minutes."]}}